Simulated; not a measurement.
{"formula": "PrMgPt", "space_group": "P-62m", "property": "shifts of the vibrations at Γ with pressure", "method": {"name": "harmonic modes at Γ, from force constants by perturbation theory in r²SCAN, in cells with 2% less and more volume, with the shape and atoms relaxed", "program": "Our DFT code, with our own scripts for the modes and their slopes", "known_error": "In our only test on a metal, Sb, the slope was nearly twice the measured one, while in 14 insulators without moments, half of 62 measured slopes, all under 10 cm⁻¹ per GPa, were met within 0.4."}, "notes": ["A Grüneisen parameter is −d ln ν/d ln V, and a slope is that times the frequency over the bulk modulus, both at zero pressure and 0 K.", "In our tests, two codes' Grüneisen parameters differed by up to 0.15 for lines above 170 cm⁻¹, and mostly by up to 0.4 for those from 90 to 150, and none under 90 was compared. For a line near 90 cm⁻¹ that pressure softens fast, they were −5.9 and −4.4.", "In our tests on 20 non-magnetic metals in r²SCAN, 1.5 times the k-points along each axis changed the highest line's Grüneisen parameter by 3% or less in 18, and by 10 and 14% in the other two.", "The k-points can move a metal's low modes far: in our tests a denser mesh raised one by half in one metal, and made a large imaginary one real in another.", "Our tests of these vibrations against measurement had no crystal with a partly filled 4f shell in the core.", "The values leave out spin–orbit coupling.", "The remaining notes are on the crystal's structure and ground state.", "Pr is calculated as trivalent, with its 4f electrons held in the core, so their moment and levels are left out. Its PAW file is pslibrary's, regenerated with an added f projector that was set by agreement with VASP.", "The ground state's values with spin–orbit coupling are our DFT code's without it, plus the changes that VASP finds in r²SCAN, since our DFT code can't add it with our PAW files that hold 4f electrons in the core."], "caution": "Some of these results are doubtful; see the notes after them.", "structure": {"cell": {"a": 7.602, "c": 4.132}, "sites": [["Pr", "3f", 0.4136, 0, 0], ["Mg", "3g", 0.7626, 0, 0.5], ["Pt", "1a", 0, 0, 0], ["Pt", "2d", "1/3", "2/3", 0.5]], "relaxed_in": "r²SCAN", "starting_structure": "a measured one from the Crystallography Open Database"}, "values": {"highest_mode_slope_cm-1_per_GPa": 5.0, "highest_mode_gruneisen_parameter": 1.46, "least_gruneisen_parameter_of_modes_from_50_cm-1": 1.31, "modes": [{"frequency_cm-1": 67, "symmetry": "E′", "allowed_in": "Raman and infrared", "gruneisen_parameter": 1.4, "slope_cm-1_per_GPa": 1.1, "kinetic_energy_and_motion": "Pt 73%, Pr 24%"}, {"frequency_cm-1": 76, "symmetry": "E′", "allowed_in": "Raman and infrared", "gruneisen_parameter": 1.9, "slope_cm-1_per_GPa": 1.8, "kinetic_energy_and_motion": "Pt 93%"}, {"frequency_cm-1": 81, "symmetry": "A1″", "allowed_in": "neither Raman nor infrared", "gruneisen_parameter": 2.2, "slope_cm-1_per_GPa": 2.2, "kinetic_energy_and_motion": "Pt 100%"}, {"frequency_cm-1": 82, "symmetry": "E′", "allowed_in": "Raman and infrared", "gruneisen_parameter": 3.3, "slope_cm-1_per_GPa": 3.4, "kinetic_energy_and_motion": "Pr 47%, Pt 47%"}, {"frequency_cm-1": 82, "symmetry": "A2″", "allowed_in": "infrared", "gruneisen_parameter": 1.4, "slope_cm-1_per_GPa": 1.5, "kinetic_energy_and_motion": "Pt 98%"}, {"frequency_cm-1": 90, "symmetry": "E″", "allowed_in": "Raman", "gruneisen_parameter": 1.8, "slope_cm-1_per_GPa": 2.0, "kinetic_energy_and_motion": "Pr 100%"}, {"frequency_cm-1": 93, "symmetry": "E′", "allowed_in": "Raman and infrared", "gruneisen_parameter": 3.1, "slope_cm-1_per_GPa": 3.6, "kinetic_energy_and_motion": "Pr 70%, Pt 30%"}, {"frequency_cm-1": 95, "symmetry": "A1′", "allowed_in": "Raman", "gruneisen_parameter": 1.4, "slope_cm-1_per_GPa": 1.7, "kinetic_energy_and_motion": "Pr 97%"}, {"frequency_cm-1": 107, "symmetry": "A2″", "allowed_in": "infrared", "gruneisen_parameter": 2.6, "slope_cm-1_per_GPa": 3.4, "kinetic_energy_and_motion": "Pr 56%, Pt 44%"}, {"frequency_cm-1": 115, "symmetry": "A2′", "allowed_in": "neither Raman nor infrared", "gruneisen_parameter": 1.8, "slope_cm-1_per_GPa": 2.6, "kinetic_energy_and_motion": "Pr 86%"}, {"frequency_cm-1": 204, "symmetry": "A2′", "allowed_in": "neither Raman nor infrared", "gruneisen_parameter": 1.59, "slope_cm-1_per_GPa": 4.0, "kinetic_energy_and_motion": "Mg 86%"}, {"frequency_cm-1": 207, "symmetry": "E′", "allowed_in": "Raman and infrared", "gruneisen_parameter": 1.79, "slope_cm-1_per_GPa": 4.6, "kinetic_energy_and_motion": "Mg 87%"}, {"frequency_cm-1": 230, "symmetry": "E′", "allowed_in": "Raman and infrared", "gruneisen_parameter": 1.44, "slope_cm-1_per_GPa": 4.1, "kinetic_energy_and_motion": "Mg 97%"}, {"frequency_cm-1": 237, "symmetry": "E″", "allowed_in": "Raman", "gruneisen_parameter": 1.31, "slope_cm-1_per_GPa": 3.8, "kinetic_energy_and_motion": "Mg 100%"}, {"frequency_cm-1": 243, "symmetry": "A2″", "allowed_in": "infrared", "gruneisen_parameter": 1.42, "slope_cm-1_per_GPa": 4.3, "kinetic_energy_and_motion": "Mg 91%"}, {"frequency_cm-1": 277, "symmetry": "A1′", "allowed_in": "Raman", "gruneisen_parameter": 1.46, "slope_cm-1_per_GPa": 5.0, "kinetic_energy_and_motion": "Mg 97%"}], "bulk_modulus_GPa": 81, "percent_change_of_axes_for_1_percent_of_volume": {"a": 0.38, "c": 0.25}}, "ground_state": {"method": "r²SCAN", "program": "our DFT code", "energy_above_hull_meV_per_atom": 0, "magnetic_order_without_4f_moments": "none"}, "notes_on_the_results": {"notes": ["If it's really a metal, free electrons largely hide the infrared lines.", "A separate calculation of its harmonic spectrum, by frozen waves, found no imaginary mode at its own wavevectors."]}, "run_times": {"this_property": ["Our DFT code, r²SCAN relaxation in a fixed cell, 5 runs (9 atoms, 588 k-points): from 5 s (1 step) to 31 s (2 steps) on 16 vCPUs, summing to 95 s.", "Our DFT code, r²SCAN DFPT Γ-point phonons with their ground state, 3 runs (9 atoms, 588 k-points): 15 to 19 min each on 16 vCPUs (Intel Xeon), summing to 50 min.", "Together these used 14 vCPU-hours."]}}